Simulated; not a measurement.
{"formula": "FeCu3", "space_group": "R-3m", "property": "optical response and colour of a metal", "method": {"name": "r²SCAN", "program": "dft", "known_error": "In our tests on 21 metals, its reflectance near 633 nm missed the measured one by 4 percentage points in the median, but by 19 to 28 in copper, TiN and AuAl₂, and in an earlier test by 38 in VN."}, "notes": ["The spectrum is that of independent particles, without local fields or spin–orbit coupling. The free electrons' damping isn't calculated, but taken as 0.1 eV. The transitions between bands are smeared by 0.1 eV, and their lifetimes, which would smooth peaks and dips, are left out.", "A reflectance is a flat surface's at normal incidence, and the colour is that of its mirror reflection in daylight. They and ε are means over polarisations. The film is free-standing and has that mean ε, and the sunlight is AM1.5G. The sphere is far smaller than the wavelength, and a value for a range is a mean over photon energy.", "r²SCAN puts the filled d bands of Cu too high, so any transitions from them begin too low, in a true metal by some tenths of an eV. These are the figures of the magnetic order that is given, and can change much with that order. The plasma energy and colour can be far off if the moments are false.", "The lowest plasmon is taken as the first energy at which ε₁ rises through zero with an ε₂ under 2, or under 5 if that zero is sharp. The strongest peak of energy loss can lie far higher. Over 8 eV ε₁ often grazes zero, so the plasmon can be many eV wide, and another zero could have counted. Its energy hasn't been tested against measurement.", "The remaining notes are on the crystal's structure and ground state.", "r²SCAN puts the magnetic metals Cr, Fe and Co too low in energy beside many of their compounds, so one that has been made can seem unstable, most of all where that element is among its competing phases.", "r²SCAN can give a metal moments that are too large, or that the real one lacks, and can choose the wrong order."], "structure": {"cell": {"a": 2.531, "c": 25.144}, "sites": [["Fe", "3a", 0, 0, 0], ["Cu", "3b", 0, 0, 0.5], ["Cu", "6c", 0, 0, 0.249]], "relaxed_in": "r²SCAN", "starting_structure": "a calculated one from the Alexandria database"}, "values": {"unscreened_plasma_energy_of_free_electrons_eV": 7.23, "least_unscreened_plasma_energy_over_polarisations_eV": 6.67, "polarisation_of_plasmon_and_onset": "across c", "lowest_plasmon_eV": 11.02, "interband_onset_eV": null, "reflectance_percent": {"450 nm": 55, "550 nm": 58, "633 nm": 64, "650 nm": 66}, "permittivity_at_633_nm": {"ε1": -9.1, "ε2": 12}, "interband_ε2": {"0.5 eV": 53, "0.75 eV": 30, "1 eV": 27, "1.25 eV": 23, "1.5 eV": 14, "2 eV": 12, "3 eV": 10, "5 eV": 6.2}, "plasmonic_quality_−ε1/ε2_at_633_nm": 0.74, "colour_CIELAB": {"L*": 81, "a*": 2, "b*": 3, "C*": 4}, "sunlight_absorbed_by_an_opaque_piece_percent": 28, "daylight_through_a_10_nm_film_percent": 31, "width_of_hyperbolic_range_eV": 0.0, "absorption_of_a_small_sphere_in_water_um2_per_um3": {"400 to 700 nm": 21, "700 to 1350 nm": 3.6}, "mean_interband_ε2_from_800_to_2500_nm": 27}, "ground_state": {"method": "r²SCAN", "program": "dft", "energy_above_hull_meV_per_atom": 87, "magnetic_order": "ferromagnetic"}, "notes_on_the_results": {"notes": ["The free electrons' plasma energy is 7.23 eV (7.5 across c and 6.7 along c). The plasmon is given for light polarised across c, where the crystal conducts best. With the transitions between bands, the lowest plasmon lies at 11.02 eV, where that polarisation's ε₁ rises through zero and ε₂, with the free electrons' part, is 1.6.", "For light polarised across c, the ε₂ of the transitions between bands is already over 1 at 0.3 eV, the lowest energy that is looked at, so no onset is given. A clear window, in which it stays under 1 just above the plasmon, is looked for only where the plasmon lies under 5 eV.", "At 633 nm, depending on the polarisation, it reflects 67% across c and 58% along c, a contrast of 9 points.", "The absorption of a small sphere of it in water has no strong, clear peak between 0.5 and 5 eV, but rises to 71 μm² per μm³ by 5 eV. The sphere's plasmon needs ε₁ near −3.5 and a small ε₂."]}, "run_times": {"this_property": ["r²SCAN single point with independent-particle optics (4 atoms, 5,400 k-points, 61 bands, k·p interpolation between the k-points, spin-polarised): 74 s on 16 vCPUs (Intel Xeon)."]}}